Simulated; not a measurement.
{"formula": "Ba2GeF8", "space_group": "C2/m", "property": "relaxed structure and formation energy", "method": {"name": "r²SCAN", "program": "dft", "known_error": "On oxides and halides in our tests, it missed measured formation enthalpies by 0.07 eV per atom and volumes by 1% on average. Its competing phases and elements may have used any of our builds. Put on one zero, their energies agreed within 0.13 meV per atom in nine of ten, but about one magnetic run in fifty ended in another state."}, "notes": ["The hull is built from a list of measured and predicted phases of these elements, in the same method. Most of those were relaxed by a learned potential and then loosely by DFT, which in a few left the potential's cell as it was.", "A label such as F1 counts that element's sites, in the structure's order.", "The formation energy is relative to bcc Ba, diamond Ge and F₂ molecules.", "Our list of phases has no other structure of this formula, so none was compared.", "The gap of a halide in r²SCAN is typically 25 to 35% too narrow, by our tests."], "caution": "Some of these results are doubtful; see the notes after them.", "structure": {"cell": {"a": 6.27, "b": 15.02, "c": 4.662, "beta": 130.12}, "sites": [["Ba", "4g", 0, 0.339, 0], ["Ge", "2a", 0, 0, 0], ["F", "4h", 0, 0.2421, 0.5], ["F", "4i", 0.2245, 0, 0.8837], ["F", "8j", 0.2138, 0.0869, 0.3311]], "relaxed_in": "r²SCAN", "before_relaxation": {"source": "a calculated one from the Alexandria database", "space_group": "C2/m", "cell": {"a": 6.454, "b": 15.305, "c": 4.786, "beta": 131.2}, "sites": [["Ba", "4g", 0, 0.3389, 0], ["Ge", "2a", 0, 0, 0], ["F", "4h", 0, 0.2433, 0.5], ["F", "4i", 0.2316, 0, 0.9024], ["F", "8j", 0.2099, 0.0867, 0.3369]]}}, "values": {"formation_energy_eV_per_atom": -3.573, "energy_above_hull_meV_per_atom": 19, "cohesive_energy_eV_per_atom": 4.94, "band_gap_eV": 7.1, "gap_is_direct": true, "least_direct_gap_eV": 7.1, "density_g_per_cm3": 4.94, "volume_Å3_per_atom": 15.26, "magnetic_order": "none", "dimensions_of_bonding": 3, "is_polar": false, "nearest_neighbours_Å": {"Ge–F": 1.79, "Ba–F": 2.64}, "neighbours": {"Ba": "10 F (8 at 2.64 to 2.81 and 2 at 3.23 Å) [2 more F at 3.84 Å]", "Ge": "6 F (4 at 1.79 and 2 at 1.81 Å) [GeF₆ octahedron, angles 87 to 93°]", "F1": "4 Ba (2 at 2.71 and 2 at 2.75 Å)", "F2": "1 Ge at 1.81 Å and 2 Ba at 2.81 Å", "F3": "1 Ge at 1.79 Å and 2 Ba at 2.64 and 3.23 Å"}, "shortest_distances_of_other_pairs_Å": {"Ba–Ge": 3.96}, "lowest_mixture_of_other_formulas": [{"formula": "BaGeF6", "space_group": "R-3m", "share_of_atoms": 0.727, "formation_energy_eV_per_atom": -3.37, "structure_is_from": "the Materials Project"}, {"formula": "BaF2", "space_group": "Fm-3m", "share_of_atoms": 0.273, "formation_energy_eV_per_atom": -4.183, "structure_is_from": "the Materials Project"}], "energy_above_that_mixture_meV_per_atom": 19}, "notes_on_the_results": {"notes": ["A learned potential took the relaxation's first steps, and DFT finished it. Its relaxation looked for no distortion of lower symmetry, except any that an order of spins or orbitals brings. A separate calculation of its harmonic phonons, in the same method, gave an imaginary mode. That may mean that the crystal would distort at 0 K. These values are for the structure as given.", "Through its 10 F, Ba shares faces with 2 Ba, edges with 5 Ba and 2 Ge, and corners with 2 Ba and 2 Ge. Through its 6 F, Ge shares edges with 4 Ba, and corners with 4 Ba.", "The relaxed crystal is itself among the listed phases, one from Alexandria.", "No moments survive from a start with parallel spins.", "The band gap is direct, at Γ. The valence bands are as high at a point near k = (0.03, 1, −0.22), to within 0.01 eV. Here k is in the reciprocal axes of the conventional cell."]}, "run_times": {"relaxation_and_ground_state": ["The learned potential PET-MAD, first guess at the structure, which DFT may not use (11 atoms): 9 s on 4 vCPUs (AMD EPYC).", "r²SCAN single point, 2 runs (11 atoms): 12 s (60 k-points, spin-polarised) and 24 s (216 k-points) on 4 vCPUs (AMD EPYC).", "r²SCAN relaxation (11 atoms, 60 k-points, 6 steps): 15 s on 4 vCPUs (AMD EPYC).", "r²SCAN single point with band energies (11 atoms, 60 k-points, bands at 120 k-points): 8 s on 16 vCPUs (AMD EPYC).", "r²SCAN single point with band energies (11 atoms, 60 k-points, bands at 15 k-points): 8 s on 4 vCPUs (AMD EPYC).", "Together these used 6.7 vCPU-minutes."]}}